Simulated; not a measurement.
{"formula": "Cs2Rb3NpS6", "space_group": "C2/m", "property": "Bader charges", "method": {"name": "r²SCAN+rVV10, with Bader's analysis of the density", "program": "our DFT code", "known_error": "In our tests on over 100 crystals, our DFT code's and VASP's mean charges of an element differed by 0.01 e in the median, and by about 0.3 e at most, in perchlorates, where our DFT code's match a calculation with all the electrons."}, "notes": ["Sites are numbered by element in the order of the structure's list, and are given only where an element's atoms differ by 0.05 e or more.", "A Bader charge is not an oxidation state: in a salt it's usually smaller, and in an alloy it also counts how the atoms share the space.", "Our own script averages the atoms' charges, and gives any maximum of the density on a bond between two like atoms of a non-metal or metalloid to those atoms.", "The values leave out spin–orbit coupling.", "The remaining notes are on the crystal's structure and ground state.", "With spin–orbit coupling a gap in r²SCAN+rVV10 is usually too narrow, so it needn't be nearer the real one than the gap without."], "caution": "The crystal's structure or ground state is in some doubt; see the notes after the results.", "structure": {"cell": {"a": 8.273, "b": 13.887, "c": 7.558, "beta": 111.94}, "sites": [["Cs", "4g", 0, 0.1626, 0], ["Rb", "2c", 0, 0, 0.5], ["Rb", "4h", 0, 0.3225, 0.5], ["Np", "2b", 0, 0.5, 0], ["S", "4i", 0.3254, 0, 0.2057], ["S", "8j", 0.1959, 0.3712, 0.2077]], "relaxed_in": "r²SCAN+rVV10", "starting_structure": "a calculated one from the Alexandria database"}, "values": {"mean_charges_e": {"Cs": 0.78, "Rb": 0.81, "Np": 2.02, "S": -1.01}, "charges_of_unlike_sites_e": {"S1": -0.97, "S2": -1.03}, "mean_basin_volumes_Å3": {"Cs": 38.2, "Rb": 30.4, "Np": 16.8, "S": 35.7}}, "ground_state": {"method": "r²SCAN+rVV10", "program": "our DFT code", "energy_above_hull_meV_per_atom": 138, "magnetic_order": "none"}, "notes_on_the_results": {"notes": ["The remaining notes are on the crystal's structure and ground state.", "At its size, the gap in r²SCAN+rVV10 is typically 20 to 40% too narrow, by our tests, and can be under half the real one."]}, "run_times": {"this_property": ["Our DFT code, r²SCAN+rVV10 single point with Bader charges (12 atoms, 5×5×5 k-mesh): 38 s on 16 vCPUs (Intel Xeon)."]}}